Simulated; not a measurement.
{"formula": "BaSnO3", "space_group": "R-3m", "property": "Bader charges", "method": {"name": "r²SCAN, with Bader's analysis of the density", "program": "our DFT code", "known_error": "In our tests on over 100 crystals, our DFT code's and VASP's mean charges of an element differed by 0.01 e in the median, and by about 0.3 e at most, in perchlorates, where our DFT code's match a calculation with all the electrons."}, "notes": ["Sites are numbered by element in the order of the structure's list, and are given only where an element's atoms differ by 0.05 e or more.", "A Bader charge is not an oxidation state: in a salt it's usually smaller, and in an alloy it also counts how the atoms share the space.", "Our own script averages the atoms' charges, and gives any maximum of the density on a bond between two like atoms of a non-metal or metalloid to those atoms.", "The values leave out spin–orbit coupling.", "The remaining notes are on the crystal's structure and ground state.", "The gap in r²SCAN is typically 20 to 30% too narrow, by our tests."], "structure": {"cell": {"a": 5.927, "c": 22.816}, "sites": [["Ba", "3a", 0, 0, 0], ["Ba", "6c", 0, 0, 0.2131], ["Sn", "3b", 0, 0, 0.5], ["Sn", "6c", 0, 0, 0.3797], ["O", "9e", 0.5, 0, 0], ["O", "18h", 0.1545, 0.8455, 0.5584]], "relaxed_in": "r²SCAN", "starting_structure": "a calculated one from the Open Quantum Materials Database"}, "values": {"mean_charges_e": {"Ba": 1.63, "Sn": 2.49, "O": -1.37}, "charges_of_unlike_sites_e": {"Sn1": 2.41, "Sn2": 2.53}, "mean_basin_volumes_Å3": {"Ba": 24.0, "Sn": 9.6, "O": 14.5}}, "ground_state": {"method": "r²SCAN", "program": "our DFT code", "energy_above_hull_meV_per_atom": 114, "magnetic_order": "none"}, "notes_on_the_results": {"notes": ["The remaining notes are on the crystal's structure and ground state.", "The crystal lies 114 meV per atom above another structure of this formula, a measured one (COD 1538370) in space group Pm-3m."]}, "run_times": {"this_property": ["Our DFT code, r²SCAN single point with Bader charges (15 atoms, 196 k-points): 22 s on 4 vCPUs (AMD EPYC)."]}}